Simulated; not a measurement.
{"formula": "InAlSb2", "space_group": "R3m", "property": "dielectric response", "method": {"name": "r²SCAN perturbation theory for the field, and r²SCAN+rVV10 finite displacements for the vibrations, at 0 K", "program": "dft", "known_error": "In our tests against measurements, in r²SCAN, electronic permittivities of main-group and closed-shell compounds were typically 4% too high (65 crystals), and static ones under 20 were 4% off (85, mostly measured at room temperature)."}, "notes": ["In our tests on crystals that have gaps under 1.5 eV and no Pb or Bi, the electronic permittivity was up to 40% off.", "The indices and the reflectance, at normal incidence, hold well below the gap and above the vibrations, and the polarisability is by Clausius and Mossotti's relation. A single permittivity is a mean over directions, and the single index and the reflectance follow from the mean electronic permittivity. The principal indices are listed lowest first, and the birefringence is their spread.", "Tensors have x along a and y in the plane of a and b, and a Born tensor is that of the atom at its site's listed position, with a row for each direction of the field. An element's sites are numbered in the structure's order.", "The listed frequencies are harmonic, at Γ and transverse, with each degenerate set given once. Stability away from Γ wasn't calculated.", "The static permittivity is for a cell that keeps its shape, so it leaves out any part from a piezoelectric strain.", "The values leave out spin–orbit coupling.", "The remaining notes are on the crystal's structure and ground state.", "Without spin–orbit coupling, a narrow gap in r²SCAN+rVV10 of a compound of Sb, Te, Hg or Tl can be too wide as well as too narrow.", "With spin–orbit coupling a gap in r²SCAN+rVV10 is usually too narrow, so it needn't be nearer the real one than the gap without."], "caution": "Some of these results are doubtful; see the notes after them.", "values": {"static_permittivity": 13.7, "electronic_permittivity": 12.0, "ionic_permittivity": 1.67, "refractive_index": 3.47, "principal_refractive_indices": [3.462, 3.462, 3.474], "birefringence": 0.012, "reflectance_below_the_gap": 0.305, "electronic_polarisability_Å3_per_formula_unit": 23.9, "static_permittivity_tensor": [[13.7, 0, 0], [0, 13.7, 0], [0, 0, 13.7]], "electronic_permittivity_tensor": [[12.0, 0, 0], [0, 12.0, 0], [0, 0, 12.1]], "born_charges_e": [{"site": "In", "mean": 2.18, "tensor": [[2.18, 0, 0], [0, 2.18, 0], [0, 0, 2.16]]}, {"site": "Al", "mean": 1.89, "tensor": [[1.87, 0, 0], [0, 1.87, 0], [0, 0, 1.93]]}, {"site": "Sb1", "mean": -1.94, "tensor": [[-2.04, 0, 0], [0, -2.04, 0], [0, 0, -1.75]]}, {"site": "Sb2", "mean": -2.12, "tensor": [[-2.02, 0, 0], [0, -2.02, 0], [0, 0, -2.34]]}], "infrared_active_frequencies_cm-1": [40, 145, 172, 186, 295, 314], "permittivity_that_each_adds": [0.13, 0.03, 0.26, 0.5, 0.51, 0.24], "other_optical_frequencies_cm-1": [], "highest_polar_longitudinal_frequency_cm-1": 323}, "structure": {"cell": {"a": 4.48, "c": 21.959}, "sites": [["In", "3a", 0, 0, 0], ["Al", "3a", 0, 0, 0.4989], ["Sb", "3a", 0, 0, 0.1285], ["Sb", "3a", 0, 0, 0.6199]], "relaxed_in": "r²SCAN+rVV10", "starting_structure": "a calculated one from the Alexandria database"}, "ground_state": {"method": "r²SCAN+rVV10", "program": "dft", "energy_above_hull_meV_per_atom": 15, "magnetic_order": "none"}, "notes_on_the_results": {"notes": ["The least direct gap is only 0.93 eV in r²SCAN, whose gaps are usually too narrow, so the electronic permittivity and the figures that follow from it may be too large. In our tests r²SCAN's ε∞ was 7% above measurement in GaAs, but 29% in Cu₂O, whose band edge has d states.", "Of the 1.67 that the ions add to the mean permittivity, 0.51 comes from the vibration at 295 cm⁻¹ (kinetic energy 82% Al and 18% Sb), 0.50 from that at 186 cm⁻¹ (50% Sb and 50% In) and 0.26 from that at 172 cm⁻¹ (63% In and 36% Sb). The lowest vibration that adds 0.1 or more is at 40 cm⁻¹ (69% Sb, 21% In and 11% Al), and adds 0.13. The polar vibrations' mean frequency, weighted by what each adds and taken over inverse squares, is 121 cm⁻¹.", "The lowest optical vibration's kinetic energy is 69% Sb, 21% In and 11% Al, and the highest one's 90% Al and 10% Sb.", "The remaining notes are on the crystal's structure and ground state.", "The crystal lies 15 meV per atom above another structure of this formula, one from Alexandria in space group I-42d."]}, "run_times": {"this_property": ["r²SCAN+rVV10 finite-difference Γ-point phonons with their ground state (4 atoms, 196 k-points): 18 s on 16 vCPUs (AMD EPYC).", "r²SCAN DFPT permittivity and Born charges with their ground state (4 atoms, 196 k-points, 9×9×9 k-mesh for the density and further k-points of its own for the field's response): 1.9 min on 4 vCPUs (AMD EPYC).", "Together these used 12 vCPU-minutes."]}}